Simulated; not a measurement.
{"formula": "In2Se2S", "space_group": "I4_1md", "property": "point defect", "of": {"defect": "Se on In's site"}, "method": {"name": "HSE06 supercell at one k-point, with the atoms held where r²SCAN+rVV10 left them after a search in PBEsol, and corrected for its size", "program": "VASP 6.6.1, with our DFT code for the band gap and the permittivities, and pydefect 0.10.1 for the correction", "known_error": "This sort of defect wasn't checked systematically, but donors' levels deeper than 0.1 eV were 0.3 eV from measured ones on average, and anion vacancies' 0.5 eV."}, "notes": ["Charges from +3 to −3 were calculated, in a supercell of 50 atoms whose images lie 12.0 Å apart. There, at one mean-value k-point, away from Γ, VASP relaxed 27 defect structures with PBEsol, and then, with r²SCAN+rVV10, the best at each charge that the defect held. A relaxation stops, often at its first step in the second functional, once it is predicted to gain under 4 meV more in the first or 8 meV in the second, and that gain is counted. One that runs out of steps may have up to 50 meV left. The size correction (after Kumagai and Oba) uses a static permittivity of 7.1 to 8.3 by axis.", "The remaining notes are on the crystal's structure and ground state.", "The gap in r²SCAN+rVV10 is typically 20 to 30% too narrow, by our tests."], "caution": "Some of these results are doubtful; see the notes after them.", "structure": {"cell": {"a": 7.421, "c": 11.952}, "sites": [["In", "8b", 0, 0.2388, 0], ["Se", "8b", 0, 0.24, 0.2171], ["S", "4a", 0, 0, 0.6297]], "relaxed_in": "r²SCAN+rVV10", "starting_structure": "a calculated one from the Alexandria database"}, "values": {"host_band_gap_eV": 2.35, "stable_charges": [1, 0, -1, -3], "transition_levels": [{"charges": "+1/0", "above_valence_band_eV": 0.79, "below_conduction_band_eV": 1.56}, {"charges": "0/-1", "above_valence_band_eV": 1.13, "below_conduction_band_eV": 1.22}, {"charges": "-1/-3", "above_valence_band_eV": 1.9, "below_conduction_band_eV": 0.46}]}, "ground_state": {"method": "r²SCAN+rVV10", "program": "our DFT code", "energy_above_hull_meV_per_atom": 86, "magnetic_order": "none"}, "notes_on_the_results": {"notes": ["VASP then ran HSE06 on five of the defect's structures and on the perfect cell, with the atoms held. Those are the states that were stable in r²SCAN or might become so, and the hybrid hasn't tested any other charge. The valence-band top is the perfect cell's highest level, moved by r²SCAN's step from its k-point to the true top, and the gap of 2.4 eV is HSE06's by our DFT code.", "As the Fermi level rises through the gap, the defect's charge goes from +1 to 0, then −1, then −3. (+1/0) lies 0.79 eV above the valence-band top and 1.56 eV below the conduction-band bottom. (0/−1) lies 1.13 eV above the valence-band top and 1.22 eV below the conduction-band bottom. (−1/−3) lies 1.90 eV above the valence-band top and 0.46 eV below the conduction-band bottom. It takes more than one electron at once (negative U), and there the charge −2 lies 0.10 eV higher.", "Counting from the valence-band top, the study from r²SCAN+rVV10's energies, in the same gap, has (+1/0) at 0.70 eV; (0/−1) at 1.11 eV; (−1/−3) at 1.75 eV.", "At a charge of +1, it has 1 S at 2.26 Å and 2 Se at 2.45 Å, where In had 1 S at 2.41 Å and 3 Se at 2.60 to 2.65 Å (of which 1 Se is now 3.02 Å away), and lies 0.3 Å off the site, and one S atom has moved 1.3 Å off its site. At a charge of 0, with one unpaired electron and 90% of the atoms' spin on two Se, it has 1 S at 2.24 Å and 1 Se at 2.44 Å, where In had 1 S at 2.41 Å and 3 Se at 2.60 to 2.65 Å (of which 2 Se are now 3.04 Å away), and lies 0.5 Å off the site, and one S atom has moved 1.3 Å off its site. At a charge of −1, it has 1 S at 2.24 Å and 1 Se at 2.45 Å, where In had 1 S at 2.41 Å and 3 Se at 2.60 to 2.65 Å (of which 2 Se are now 3.07 to 3.84 Å away), and lies 0.8 Å off the site, and one S atom has moved 1.2 Å off its site. At a charge of −3, it has 1 S at 2.28 Å and 1 In at 2.53 Å, where In had 1 S at 2.41 Å and 3 Se at 2.60 to 2.65 Å (of which 3 Se are now 3.34 to 4.58 Å away), and lies 2.3 Å off the site, and one S atom has moved 2.1 Å away from the defect's site.", "At a charge of −3 it has moved so far that it is really an interstitial beside a vacancy. Only the nearest neighbours are listed, so longer bonds may be left out."]}, "run_times": {"this_property": ["Our DFT code, r²SCAN single point, 2 runs (10 atoms): 5 s (3×3×3 k-mesh) and 13 s (5×5×5 k-mesh) on 4 vCPUs (Intel Xeon).", "Our DFT code, r²SCAN single point with band energies, 4 runs (10 atoms): from 9 s (3×3×3 k-mesh, bands at 8 k-points) to 32 s (3×3×3 k-mesh, bands at 42 k-points) on 4 vCPUs (Intel Xeon), summing to 72 s.", "Our DFT code, HSE06 single point with band energies (10 atoms, 3×3×3 k-mesh, bands at 2 k-points): 61 s on 16 vCPUs (AMD EPYC).", "Our DFT code, r²SCAN DFPT Γ-point phonons, permittivity and Born charges with their ground state (10 atoms, 75 k-points, further k-points of its own for the field's response): 85 s on 4 vCPUs (AMD EPYC 9R45).", "pydefect, finite-size charge corrections, 32 runs: 2 to 3 s each on 4 vCPUs, summing to 73 s.", "Its runs, timed or not, include those on the perfect crystal, and the semilocal search for the defect's structures."]}}